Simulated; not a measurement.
{"formula": "PdAu8Al2", "space_group": "C2/m", "property": "optical response and colour of a metal", "method": {"name": "r²SCAN", "program": "dft", "known_error": "In our tests on 21 metals, its reflectance near 633 nm missed the measured one by 4 percentage points in the median, but by 19 to 28 in copper, TiN and AuAl₂, and in an earlier test by 38 in VN."}, "notes": ["The spectrum is that of independent particles, without local fields or spin–orbit coupling. The free electrons' damping isn't calculated, but taken as 0.1 eV. The transitions between bands are smeared by 0.1 eV, and their lifetimes, which would smooth peaks and dips, are left out.", "A reflectance is a flat surface's at normal incidence, and the colour is that of its mirror reflection in daylight. They and ε are means over polarisations. The film is free-standing and has that mean ε, and the sunlight is AM1.5G. The sphere is far smaller than the wavelength, and a value for a range is a mean over photon energy.", "r²SCAN puts the filled d bands of Au too high, so any transitions from them begin too low, in a true metal by some tenths of an eV.", "The lowest plasmon is taken as the first energy at which ε₁ rises through zero with an ε₂ under 2, or under 5 if that zero is sharp."], "values": {"unscreened_plasma_energy_of_free_electrons_eV": 6.71, "least_unscreened_plasma_energy_over_polarisations_eV": 6.08, "polarisation_of_plasmon_and_onset": "in the direction in which the crystal conducts best", "lowest_plasmon_eV": null, "interband_onset_eV": null, "reflectance_percent": {"450 nm": 54, "550 nm": 64, "633 nm": 70, "650 nm": 71}, "permittivity_at_633_nm": {"ε1": -12, "ε2": 12}, "interband_ε2": {"0.5 eV": 90, "0.75 eV": 58, "1 eV": 31, "1.25 eV": 18, "1.5 eV": 13, "2 eV": 11, "3 eV": 8.2, "5 eV": 5.4}, "plasmonic_quality_−ε1/ε2_at_633_nm": 1.0, "colour_CIELAB": {"L*": 84, "a*": 2, "b*": 9, "C*": 9}, "sunlight_absorbed_by_an_opaque_piece_percent": 26, "daylight_through_a_10_nm_film_percent": 35, "width_of_hyperbolic_range_eV": 0.0, "absorption_of_a_small_sphere_in_water_um2_per_um3": {"400 to 700 nm": 24, "700 to 1350 nm": 2.9}, "mean_interband_ε2_from_800_to_2500_nm": 37}, "structure": {"cell": {"a": 14.27, "b": 4.133, "c": 6.614, "beta": 109.54}, "sites": [["Pd", "2a", 0, 0, 0], ["Au", "4i", 0.1059, 0, 0.4625], ["Au", "4i", 0.179, 0, 0.9232], ["Au", "4i", 0.3518, 0, 0.7862], ["Au", "4i", 0.4555, 0, 0.2711], ["Al", "4i", 0.2786, 0, 0.3426]], "relaxed_in": "r²SCAN", "starting_structure": "a calculated one from the Alexandria database"}, "ground_state": {"method": "r²SCAN", "program": "dft", "energy_above_hull_meV_per_atom": 66, "magnetic_order": "none"}, "notes_on_the_results": {"notes": ["The free electrons' plasma energy is 6.71 eV (7.3 along b, 6.7 at 14° from a and 6.1 at 33° from c). The plasmon is given for light polarised in the direction in which the crystal conducts best. That polarisation's ε₁ first rises through zero at 5.42 eV, but with an ε₂ of 4.9 that is too damped to count as a plasmon. With such a loss a zero counts only if its width is under a fifth of its energy, and this one's width is more than that energy. That polarisation has no plasmon up to 23 eV.", "For light polarised in the direction in which the crystal conducts best, the ε₂ of the transitions between bands is already over 1 at 0.3 eV, the lowest energy that is looked at, so no onset is given.", "At 633 nm, depending on the polarisation, the reflectance runs from 68 to 72%, a contrast of 4 points.", "The absorption of a small sphere of it in water has no strong, clear peak between 0.5 and 5 eV, but rises to 78 μm² per μm³ by 5 eV. The sphere's plasmon needs ε₁ near −3.5 and a small ε₂.", "From 5.42 eV to 6.30 eV, ε₁ is negative for one polarisation and positive for another, and that is the widest of several such stretches. But to count as hyperbolic it has to be larger in size than ε₂ in both, and no such range is 0.05 eV wide. Within that stretch it comes nearest at 5.94 eV, where ε is −0.26 + 4.8i at 19° from c and 0.26 + 4.7i along b."]}, "run_times": {"this_property": ["r²SCAN single point with independent-particle optics (11 atoms, 384 k-points, 150 bands, k·p interpolation between the k-points): 77 s on 16 vCPUs (Intel Xeon)."]}}